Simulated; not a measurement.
{"formula": "SrCaMg2Si2", "space_group": "P-3m1", "property": "optical response and colour of a metal", "method": {"name": "r²SCAN", "program": "dft", "known_error": "In our tests on 21 metals, its reflectance near 633 nm missed the measured one by 4 percentage points in the median, but by 19 to 28 in copper, TiN and AuAl₂, and in an earlier test by 38 in VN."}, "notes": ["The spectrum is that of independent particles, without local fields or spin–orbit coupling. The free electrons' damping isn't calculated, but taken as 0.1 eV. The transitions between bands are smeared by 0.1 eV, and their lifetimes, which would smooth peaks and dips, are left out.", "A reflectance is a flat surface's at normal incidence, and the colour is that of its mirror reflection in daylight. They and ε are means over polarisations. The film is free-standing and has that mean ε, and the sunlight is AM1.5G. The sphere is far smaller than the wavelength, and a value for a range is a mean over photon energy.", "The lowest plasmon is taken as the first energy at which ε₁ rises through zero with an ε₂ under 2, or under 5 if that zero is sharp. The strongest peak of energy loss can lie far higher. Over 8 eV ε₁ often grazes zero, so the plasmon can be many eV wide, and another zero could have counted. Its energy hasn't been tested against measurement."], "structure": {"cell": {"a": 4.642, "c": 7.87}, "sites": [["Sr", "1a", 0, 0, 0], ["Ca", "1b", 0, 0, 0.5], ["Mg", "2d", "1/3", "2/3", 0.301], ["Si", "2d", "1/3", "2/3", 0.7259]], "relaxed_in": "r²SCAN", "starting_structure": "a calculated one from the Alexandria database"}, "values": {"unscreened_plasma_energy_of_free_electrons_eV": 1.64, "least_unscreened_plasma_energy_over_polarisations_eV": 1.54, "polarisation_of_plasmon_and_onset": "along c", "lowest_plasmon_eV": 12.45, "interband_onset_eV": 0.65, "reflectance_percent": {"450 nm": 50, "550 nm": 53, "633 nm": 53, "650 nm": 53}, "permittivity_at_633_nm": {"ε1": 15, "ε2": 26}, "interband_ε2": {"0.5 eV": 0.28, "0.75 eV": 1.5, "1 eV": 3.4, "1.25 eV": 3.9, "1.5 eV": 8.4, "2 eV": 26, "3 eV": 13, "5 eV": 6.5}, "colour_CIELAB": {"L*": 78, "a*": -1, "b*": 4, "C*": 4}, "sunlight_absorbed_by_an_opaque_piece_percent": 54, "daylight_through_a_10_nm_film_percent": 18, "width_of_hyperbolic_range_eV": 0.0, "absorption_of_a_small_sphere_in_water_um2_per_um3": {"400 to 700 nm": 13, "700 to 1350 nm": 1.4}, "mean_interband_ε2_from_800_to_2500_nm": 3.4}, "ground_state": {"method": "r²SCAN", "program": "dft", "energy_above_hull_meV_per_atom": 73, "magnetic_order": "none"}, "notes_on_the_results": {"notes": ["The free electrons' plasma energy is 1.64 eV (1.5 across c and 1.8 along c). The plasmon is given for light polarised along c, where the crystal conducts best. That polarisation's ε₁ first rises through zero at 0.41 eV, but with an ε₂ of 4.8 that is too damped to count as a plasmon. With such a loss a zero counts only if its width is under a fifth of its energy, and this one's width is 0.10 eV, which depends on the assumed damping. The lowest zero that is sharp, or has little loss, is the plasmon at 12.45 eV.", "Up to 8 eV, the mean ε₂ of the transitions between bands has a local peak of 27 at 2.0 eV. For light polarised along c, the ε₂ of the transitions between bands first reaches 1 at 0.65 eV. A clear window, in which it stays under 1 just above the plasmon, is looked for only where the plasmon lies under 5 eV.", "At 633 nm, depending on the polarisation, it reflects 52% across c and 55% along c, a contrast of 3 points.", "The absorption of a small sphere of it in water has no strong, clear peak between 0.5 and 5 eV, but rises to 81 μm² per μm³ by 5 eV. The sphere's plasmon needs ε₁ near −3.5 and a small ε₂.", "From 2.35 eV to 3.48 eV, ε₁ is negative for one polarisation and positive for another. But to count as hyperbolic it has to be larger in size than ε₂ in both, and no such range is 0.05 eV wide. Within that stretch it comes nearest at 3.12 eV, where ε is 3.1 + 14i across c and −2.4 + 10i along c."]}, "run_times": {"this_property": ["r²SCAN single point with independent-particle optics (6 atoms, 450 k-points, 77 bands, k·p interpolation between the k-points): 49 s on 4 vCPUs (AMD EPYC)."]}}